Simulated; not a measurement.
{"formula": "TaNb2W", "space_group": "P4/mmm", "property": "optical response and colour of a metal", "method": {"name": "r²SCAN", "program": "our DFT code", "known_error": "In our tests on 21 metals, its reflectance near 633 nm missed the measured one by 4 percentage points in the median, but by 19 to 28 in copper, TiN and AuAl₂, and in an earlier test by 38 in VN."}, "notes": ["The spectrum is that of independent particles, without local fields or spin–orbit coupling. The free electrons' damping isn't calculated, but taken as 0.1 eV. The transitions between bands are smeared by 0.1 eV, and their lifetimes, which would smooth peaks and dips, are left out.", "A reflectance is a flat surface's at normal incidence, and the colour is that of its mirror reflection in daylight. They and ε are means over polarisations. The film is free-standing and has that mean ε, and the sunlight is AM1.5G. The sphere is far smaller than the wavelength, and a value for a range is a mean over photon energy.", "The lowest plasmon is taken as the first energy at which ε₁ rises through zero with an ε₂ under 2, or under 5 if that zero is sharp. The strongest peak of energy loss can lie far higher. Over 8 eV ε₁ often grazes zero, so the plasmon can be many eV wide, and another zero could have counted. Its energy hasn't been tested against measurement."], "caution": "The crystal's structure or ground state is in some doubt; see the notes after the results.", "values": {"unscreened_plasma_energy_of_free_electrons_eV": 8.15, "least_unscreened_plasma_energy_over_polarisations_eV": 7.97, "polarisation_of_plasmon_and_onset": "none, as they are those of the mean ε", "lowest_plasmon_eV": 11.84, "interband_onset_eV": null, "reflectance_percent": {"450 nm": 53, "550 nm": 54, "633 nm": 55, "650 nm": 55}, "permittivity_at_633_nm": {"ε1": -0.35, "ε2": 21}, "interband_ε2": {"0.5 eV": 22, "0.75 eV": 27, "1 eV": 15, "1.25 eV": 13, "1.5 eV": 14, "2 eV": 20, "3 eV": 20, "5 eV": 23}, "plasmonic_quality_−ε1/ε2_at_633_nm": 0.02, "colour_CIELAB": {"L*": 78, "a*": 1, "b*": 1, "C*": 1}, "sunlight_absorbed_by_an_opaque_piece_percent": 34, "daylight_through_a_10_nm_film_percent": 21, "width_of_hyperbolic_range_eV": 0.0, "absorption_of_a_small_sphere_in_water_um2_per_um3": {"400 to 700 nm": 12, "700 to 1350 nm": 5.3}, "mean_interband_ε2_from_800_to_2500_nm": 18}, "structure": {"cell": {"a": 3.255, "c": 6.571}, "sites": [["Ta", "1a", 0, 0, 0], ["Nb", "2h", 0.5, 0.5, 0.2583], ["W", "1b", 0, 0, 0.5]], "relaxed_in": "r²SCAN", "starting_structure": "a calculated one from the Alexandria database"}, "ground_state": {"method": "r²SCAN", "program": "our DFT code", "energy_above_hull_meV_per_atom": 41, "magnetic_order": "none"}, "repeats": [{"of": "a metal's optical spectrum", "report": ["Where the record gives no value, any figure that this repeat has for it isn't a value either.", "Optical spectrum by independent particles, in VASP with r²SCAN, on the structure that r²SCAN relaxed in our DFT code, without local fields or spin–orbit coupling. It takes from our DFT code what the highest bands add to ε₁. The free electrons' damping isn't calculated, but taken as 0.1 eV. VASP smears the transitions by 0.19 eV, against 0.1 in our DFT code, so more of the lowest ones' absorption can show at 0.5 eV.", "The free electrons' plasma energy is 8.05 eV (8.2 across c and 7.8 along c). The mean ε₁ first rises through zero at 2.12 eV, but with an ε₂ of 20 that is too damped to count as a plasmon. The lowest zero that is sharp, or has little loss, is the plasmon at 14.21 eV.", "The transitions between bands give a mean ε₂ of 31 at 0.5 eV, 18 at 1 eV, 19 at 2 eV, 20 at 3 eV and 22 at 5 eV. Up to 8 eV, it has peaks of 20 at 2.4 eV and 23 at 5.1 eV. It is already over 1 at 0.3 eV, the lowest energy that is looked at, so no onset is given. A clear window, in which it stays under 1 just above the plasmon, is looked for only where the plasmon lies under 5 eV.", "At 633 nm (1.96 eV) the mean ε is −1.4 + 20i, so that −ε₁/ε₂ is 0.07, and a flat surface reflects 55%, as a mean over polarisations.", "It reflects 53% at 450 nm, 53% at 550 nm and 55% at 650 nm. In daylight that is a lightness L* of 78, with a* = 1 (red is positive and green negative) and b* = 1 (yellow is positive and blue negative), for a chroma of 1.", "An opaque piece absorbs 34% of sunlight (AM1.5G), and a free film 10 nm thick, with its ε averaged over directions, would pass 22% of daylight.", "A sphere of it in water, far smaller than the wavelength, has a cross-section for absorption, in μm² for each μm³, of 13 from 400 to 700 nm and 5.1 from 700 to 1350 nm, as means over photon energy. It has no strong, clear peak between 0.5 and 5 eV. The sphere's plasmon needs ε₁ near −3.5 and a small ε₂.", "From 800 to 2500 nm the transitions between bands give a mean ε₂ of 19. Within that range their ε₂ is 31 at 0.5 eV, 25 at 0.75 eV, 18 at 1 eV, 14 at 1.25 eV and 15 at 1.5 eV.", "From 1.96 eV to 2.17 eV, ε₁ is negative for one polarisation and positive for another, and that is the widest of several such stretches. But to count as hyperbolic it has to be larger in size than ε₂ in both, and no such range is 0.05 eV wide. Within that stretch it comes nearest at 2.08 eV, where ε is −0.90 + 19i across c and 0.89 + 21i along c.", "These values are from the mean of the spectra on several k-meshes, whose plasma energies are 8.0, 8.0 and 8.1 eV."]}], "notes_on_the_results": {"notes": ["The free electrons' plasma energy is 8.15 eV (8.2 across c and 8.0 along c). The mean ε₁ first rises through zero at 2.10 eV, but with an ε₂ of 21 that is too damped to count as a plasmon. The lowest zero that is sharp, or has little loss, is the plasmon at 11.84 eV.", "Up to 8 eV, the mean ε₂ of the transitions between bands has local peaks of 20 at 2.1 eV and 24 at 5.1 eV. It is already over 1 at 0.3 eV, the lowest energy that is looked at, so no onset is given. A clear window, in which it stays under 1 just above the plasmon, is looked for only where the plasmon lies under 5 eV.", "At 633 nm, by axis, ε is −1.0 + 21i across c and 0.94 + 21i along c.", "Between 0.5 and 5 eV, a small sphere of it in water absorbs with its most prominent peak at 3.88 eV, where its cross-section for each volume is 28 μm² per μm³ and ε is 0.61 + 13i for the polarisation that absorbs most. The sphere's plasmon needs ε₁ near −3.5 and a small ε₂.", "From 1.82 eV to 2.30 eV, ε₁ is negative for one polarisation and positive for another, and that is the widest of several such stretches. But to count as hyperbolic it has to be larger in size than ε₂ in both, and no such range is 0.05 eV wide. Within that stretch it comes nearest at 1.97 eV, where ε is −0.97 + 21i across c and 0.99 + 21i along c.", "The remaining notes are on the crystal's structure and ground state.", "Another structure of this formula, one from OQMD in space group F-43m, lies 21 meV per atom below the crystal."]}, "run_times": {"this_property": ["Our DFT code, r²SCAN single point with independent-particle optics (4 atoms, 968 k-points, 484-point k-mesh for the optics, 70 bands, k·p interpolation between the k-points): 45 s on 4 vCPUs (Intel Xeon)."]}}